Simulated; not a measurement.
{"material": "amorphous Si₄₆Te₃₁S₂₃", "family": "selector and phase-change alloys", "design": {"base": "Si", "second": "Te", "second_percent": 31, "third": "S", "third_percent": 23, "fourth": null, "fourth_percent": 0}, "nominal_atomic_percent": {"S": 23.0, "Si": 46.0, "Te": 31.0}, "method": "One cell of this glass, which learned potentials quenched from the melt and DFT then relaxed. One cell's values scatter about the glass's. The melts were cooled under a load, which was chosen to bring six trial glasses near their measured densities. So fast a quench leaves more disorder than a real glass has, and the composition may really crystallise or unmix. VASP then calculated the cells in r²SCAN+rVV10 at one k-point, without spin. A cell counts as relaxed if no force is over 0.15 eV/Å. A learned potential proposes how the ions follow a strain or a field, and directions in which it slides are pinned. That can leave one cell's modulus a fifth too high. The moduli are Voigt's averages, an upper bound. Neighbours are counted within 0.4 Å of the sum of their covalent radii but not across four-membered rings, and their means are over the atoms. The mean bond length averages each kind of bond's median. The formation energy is from the elements' crystals and molecules, whose runs had their own cutoff and k-meshes, with no correction. The electrons' responses are plain r²SCAN's. The spectrum is of independent electrons on a finer mesh, with the empty bands raised by HSE06's shift. Tauc's line is fitted where α is 100,000 to 400,000 per cm. The index is at 1550 nm, from that spectrum alone. The index leaves out the defects' absorption, below the Tauc gap or under 0.25 eV in r²SCAN. A nearly gapless cell's index can be a fifth from the others'.", "check_against_measurements": {"summary": "Against measurements on chalcogenide films and glasses, this method's mean error, and its root-mean-square error in a change, were: density 3% low and 4% (32 cases, and 1 with no value); Young's modulus 14% low and 20% (32 cases); index 7% high and 11% (18 cases); dielectric constant κ 4% high and 24% (8 cases, and 2 with no value); Tauc gap 22% low and 29% (27 cases). Over amorphous materials of all sorts, they were 1% high and 2% for 50 bond lengths, and 1% high and 13% for 53 coordination numbers. Between like materials the Tauc gap did no better than predicting no change. There were too few cases to judge dielectric constant κ. No formation energy or thermal conductivity was compared.", "properties": {"density": {"bar": "met", "least_change_taken_as_resolved": "10%"}, "Young's modulus": {"bar": "missed, with an error in a change of 20%, against a bar of 13% and 44% for predicting no change", "least_change_taken_as_resolved": "22%"}, "refractive index": {"bar": "missed, with an error in a change of 11%, against a bar of 3.5% and 22% for predicting no change", "least_change_taken_as_resolved": "13%"}, "mean bond length": {"bar": "missed, with an error in a change of 2.7% among films, against a bar of 2% and 22% for predicting no change", "least_change_taken_as_resolved": "4%"}, "mean coordination number": {"bar": "missed, with an error in a change of 13% (15% among films), against a bar of 10% and 69% for predicting no change", "least_change_taken_as_resolved": "17%"}}, "failed": {"Tauc gap, between like materials": "an error in a change of 29%, against a bar of 9% and 24% for predicting no change"}}, "atoms_in_the_cell": {"S": 23, "Si": 46, "Te": 31}, "density_g_per_cm3": 3.36, "youngs_modulus_gpa": 30.331, "mean_coordination": 2.94, "mean_bond_length_angstrom": 2.377, "formation_energy_ev_per_atom": -0.155, "static_dielectric_constant": 10.128, "refractive_index": 2.849, "tauc_gap_ev": 1.121, "bulk_modulus_gpa": 19.539, "shear_modulus_gpa": 12.218, "electronic_dielectric_constant": 7.631, "hse06_gap_between_levels_at_gamma_ev": 0.999, "failures": [], "structure_from_the_learned_potential": {"cubic_cell_side_angstrom": 14.471, "positions_angstrom": {"S": [[6.834, 12.341, 3.026], [7.139, 13.273, 12.557], [5.379, 10.223, 12.773], [0.101, 13.749, 9.992], [9.072, 1.778, 11.337], [2.573, 13.443, 7.687], [6.748, 4.072, 2.033], [2.269, 2.119, 9.029], [9.549, 5.273, 10.677], [14.231, 0.966, 6.784], [8.178, 1.492, 0.113], [13.218, 6.469, 3.263], [5.781, 8.597, 3.839], [3.192, 9.716, 5.87], [6.128, 3.235, 5.557], [11.503, 0.949, 8.945], [0.81, 2.245, 11.939], [1.608, 14.33, 2.162], [3.029, 1.515, 5.674], [12.298, 1.242, 13.199], [5.496, 0.981, 3.331], [7.062, 3.148, 9.025], [3.735, 12.623, 4.677]], "Si": [[0.016, 8.254, 3.11], [3.923, 14.087, 6.184], [3.832, 8.088, 4.616], [9.086, 1.221, 4.896], [6.621, 4.431, 12.683], [7.108, 7.418, 0.542], [10.705, 2.861, 8.365], [0.13, 13.091, 12.029], [14.421, 0.751, 13.242], [0.869, 3.336, 1.668], [10.009, 4.156, 14.302], [9.947, 2.575, 3.22], [8.422, 2.926, 13.0], [1.826, 0.937, 7.315], [2.309, 7.535, 2.897], [8.063, 7.856, 12.843], [3.702, 13.246, 13.798], [3.732, 4.924, 0.005], [6.731, 1.188, 5.112], [6.066, 5.284, 0.363], [7.648, 6.064, 11.354], [11.965, 9.617, 5.853], [7.278, 9.803, 11.791], [13.22, 10.066, 9.286], [11.78, 12.643, 3.918], [5.754, 12.132, 13.704], [9.548, 3.016, 6.355], [1.539, 1.277, 0.547], [7.516, 3.9, 7.053], [9.016, 3.359, 9.896], [14.094, 9.805, 4.938], [8.597, 11.678, 12.496], [5.687, 8.99, 1.657], [12.769, 6.624, 1.186], [11.952, 1.774, 2.284], [13.37, 1.892, 8.533], [0.536, 1.387, 10.046], [11.981, 2.826, 0.154], [8.583, 3.165, 1.429], [3.211, 12.999, 1.548], [6.497, 6.833, 9.423], [4.971, 13.377, 3.112], [6.646, 11.18, 1.219], [1.235, 9.098, 6.505], [3.427, 8.578, 1.11], [10.56, 6.422, 0.354]], "Te": [[3.87, 6.154, 6.263], [13.945, 2.611, 3.626], [11.652, 13.795, 1.643], [10.602, 7.955, 12.839], [13.853, 8.818, 0.679], [14.358, 8.227, 11.95], [14.265, 12.276, 4.456], [11.867, 7.286, 6.627], [4.341, 4.014, 11.612], [10.455, 4.617, 4.646], [1.076, 6.552, 6.46], [3.832, 1.321, 13.915], [12.706, 7.681, 9.693], [12.857, 10.945, 11.781], [10.556, 10.416, 3.889], [2.118, 10.673, 1.852], [6.787, 9.368, 9.338], [4.122, 5.928, 9.539], [2.284, 11.83, 12.277], [10.49, 12.764, 11.28], [2.716, 4.937, 2.596], [10.779, 14.069, 5.789], [9.033, 10.855, 0.417], [13.916, 4.598, 14.34], [12.756, 4.304, 8.365], [3.159, 7.24, 13.473], [7.524, 6.423, 7.121], [6.276, 14.113, 7.017], [1.192, 10.33, 8.709], [9.026, 7.182, 2.192], [11.568, 11.225, 7.796]]}}, "structure_relaxed_by_dft": {"cubic_cell_side_angstrom": 14.354, "positions_angstrom": {"S": [[6.922, 12.315, 2.888], [7.219, 13.2, 12.391], [5.365, 10.222, 12.506], [14.175, 13.626, 9.994], [9.068, 1.847, 11.204], [2.525, 13.072, 7.529], [6.661, 4.038, 2.06], [2.324, 1.843, 8.943], [9.501, 5.327, 10.528], [14.1, 0.754, 6.748], [8.028, 1.445, 0.062], [13.223, 6.288, 3.412], [5.735, 8.741, 3.793], [3.132, 9.692, 5.868], [5.958, 3.154, 5.518], [11.395, 1.04, 8.862], [0.882, 2.185, 11.834], [1.713, 14.274, 2.194], [2.99, 1.309, 5.572], [12.206, 1.275, 13.044], [5.439, 0.982, 3.253], [7.02, 3.182, 8.892], [3.787, 12.384, 4.506]], "Si": [[0.012, 8.138, 3.266], [3.893, 13.78, 6.076], [3.822, 8.094, 4.59], [9.01, 1.198, 4.867], [6.539, 4.419, 12.575], [6.933, 7.368, 0.504], [10.648, 2.939, 8.193], [0.186, 12.999, 12.002], [14.321, 0.782, 13.191], [0.817, 3.396, 1.703], [9.879, 4.127, 14.23], [9.847, 2.487, 3.158], [8.33, 2.921, 12.877], [1.813, 0.707, 7.22], [2.284, 7.525, 2.896], [8.0, 7.811, 12.75], [3.796, 13.297, 13.62], [3.612, 4.839, 0.042], [6.659, 1.157, 5.043], [5.941, 5.219, 0.383], [7.587, 6.036, 11.248], [11.773, 9.502, 5.971], [7.311, 9.753, 11.637], [13.208, 9.93, 9.349], [11.637, 12.502, 3.88], [5.8, 12.084, 13.509], [9.466, 3.067, 6.207], [1.566, 1.362, 0.609], [7.413, 3.886, 6.898], [8.979, 3.417, 9.75], [13.921, 9.653, 5.067], [8.651, 11.594, 12.343], [5.599, 9.006, 1.613], [12.598, 6.536, 1.383], [11.853, 1.708, 2.23], [13.289, 1.892, 8.397], [0.521, 1.315, 9.947], [11.871, 2.829, 0.131], [8.451, 3.077, 1.414], [3.241, 12.914, 1.451], [6.432, 6.799, 9.332], [5.015, 13.255, 3.005], [6.662, 11.124, 1.126], [1.239, 8.993, 6.583], [3.346, 8.588, 1.078], [10.387, 6.346, 0.523]], "Te": [[3.995, 6.188, 6.255], [13.795, 2.516, 3.63], [11.546, 13.616, 1.579], [10.571, 7.804, 12.827], [13.475, 8.83, 0.958], [14.175, 7.963, 11.953], [14.11, 12.078, 4.382], [10.997, 7.338, 6.777], [4.377, 3.83, 11.379], [10.349, 4.617, 4.454], [1.125, 6.47, 6.313], [3.902, 1.487, 13.903], [12.468, 7.597, 9.691], [12.856, 10.785, 11.873], [10.377, 10.322, 3.989], [1.984, 10.691, 1.62], [6.915, 9.3, 9.187], [4.049, 6.055, 9.686], [2.518, 12.09, 11.841], [10.579, 12.683, 11.225], [2.739, 4.919, 2.655], [10.731, 13.96, 5.757], [9.035, 10.706, 0.368], [13.777, 4.642, 14.233], [12.764, 4.294, 7.978], [3.163, 7.197, 13.346], [7.235, 6.413, 6.874], [6.249, 13.878, 6.9], [1.344, 9.956, 8.915], [8.782, 7.219, 2.235], [11.699, 11.26, 7.843]]}}, "run_times": ["melt and quench on a learned NEP in LAMMPS, and an anneal on PET-MAD-S 1.6, 6 runs (100 atoms): 1,048 to 1,180 s each on 4 vCPUs (AMD EPYC).", "r²SCAN+rVV10 relaxation in VASP, 6 runs (100 atoms): 380 to 1,916 s each on 16 vCPUs (AMD EPYC).", "r²SCAN response to a field in VASP, 4 runs (100 atoms): 939 to 2,521 s each on 16 vCPUs (AMD EPYC, Intel Xeon).", "r²SCAN+rVV10 force constants in VASP, 4 runs (100 atoms): 480 to 782 s each on 16 vCPUs (AMD EPYC, Intel Xeon).", "r²SCAN+rVV10 elastic constants in VASP, 6 runs (100 atoms): 991 to 1,539 s each on 16 vCPUs (AMD EPYC).", "HSE06 levels in VASP, 4 runs (100 atoms): 127 to 164 s each on 16 vCPUs (AMD EPYC, Intel Xeon).", "r²SCAN optical spectrum in VASP, 4 runs (100 atoms): 672 to 837 s each on 16 vCPUs (AMD EPYC, Intel Xeon)."]}